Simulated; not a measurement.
{"formula": "Pb2O(SeO4)", "space_group": "C2/m", "property": "band gap", "method": {"name": "HSE06, without phonons or spin–orbit coupling, but for the values that name the coupling", "program": "dft", "known_error": "In our tests on 150 semiconductors to which it gave 1 to 4 eV, HSE06 missed the measured gap by 0.3 eV on average, and was up to about 1 eV too narrow in ionic ones."}, "notes": ["HSE06's band edges were sought on its k-mesh, at points where the ground state's bands lie at or near their edges, and where its own levels pointed to a narrower gap. So a place that symmetry doesn't fix is usually taken from those bands, and is only rough.", "The change that spin–orbit coupling makes to the gap is from HSE06 made self-consistent with it.", "In our tests on 16 gaps under 4 eV, HSE06 with the coupling was 0.2 eV narrower than measured on average, and it can be 1 eV narrower in an ionic crystal.", "Coordinates of k are in the reciprocal axes of the conventional cell."], "structure": {"cell": {"a": 14.093, "b": 5.75, "c": 7.21, "beta": 114.62}, "sites": [["Pb", "4i", 0.0186, 0, 0.2633], ["Pb", "4i", 0.3579, 0, 0.8894], ["Se", "4i", 0.3325, 0, 0.3405], ["O", "4g", 0, 0.2465, 0], ["O", "4i", 0.2091, 0, 0.3058], ["O", "4i", 0.4092, 0, 0.5871], ["O", "8j", 0.1458, 0.2686, 0.7718]], "relaxed_in": "r²SCAN", "starting_structure": "a calculated one from the Open Quantum Materials Database"}, "values": {"band_gap_eV": 3.67, "gap_type": "indirect", "valence_top_at": "near k = (0, 0.57, 0)", "conduction_bottom_at": "zone-boundary point k = (1, 0, −0.5)", "least_direct_gap_eV": 4.02, "least_direct_gap_at": "zone-boundary point k = (1, 0, −0.5)", "band_gap_with_spin_orbit_eV": 3.61, "least_direct_gap_with_spin_orbit_eV": 3.93}, "ground_state": {"method": "r²SCAN", "program": "dft", "energy_above_hull_meV_per_atom": 0, "band_gap_eV": 2.94, "band_gap_with_spin_orbit_eV": 2.89, "magnetic_order": "none"}, "run_times": {"this_property": ["HSE06 single point with band energies, 2 runs (16 atoms): 15 s (16 k-points, bands at 2 k-points) and 39 s (48 k-points, bands at 4 k-points) on 16 vCPUs (AMD EPYC).", "HSE06+SOC single point with band energies (16 atoms, 16 k-points, bands at 2 k-points): 2.0 min on 16 vCPUs (AMD EPYC).", "Together these used 46 vCPU-minutes."]}}